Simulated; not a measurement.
{"formula": "Ca3Ni7B2", "space_group": "R-3m", "property": "Bader charges", "method": {"name": "r²SCAN, with Bader's analysis of the density", "program": "our DFT code", "known_error": "In our tests on over 100 crystals, our DFT code's and VASP's mean charges of an element differed by 0.01 e in the median, and by about 0.3 e at most, in perchlorates, where our DFT code's match a calculation with all the electrons."}, "notes": ["Sites are numbered by element in the order of the structure's list, and are given only where an element's atoms differ by 0.05 e or more.", "A Bader charge is not an oxidation state: in a salt it's usually smaller, and in an alloy it also counts how the atoms share the space.", "Our own script averages the atoms' charges, and gives any maximum of the density on a bond between two like atoms of a non-metal or metalloid to those atoms.", "Electrons between the atoms, as in an electride, count as an atom's unless the density has a maximum there."], "values": {"mean_charges_e": {"Ca": 1.28, "Ni": -0.46, "B": -0.31}, "charges_of_unlike_sites_e": {"Ca1": 1.32, "Ca2": 1.26, "Ni1": -0.66, "Ni2": -0.42}, "mean_basin_volumes_Å3": {"Ca": 12.5, "Ni": 15.0, "B": 8.1}}, "structure": {"cell": {"a": 5.101, "c": 21.094}, "sites": [["Ca", "3a", 0, 0, 0], ["Ca", "6c", 0, 0, 0.1451], ["Ni", "3b", 0, 0, 0.5], ["Ni", "18h", 0.1624, 0.8376, 0.3979], ["B", "6c", 0, 0, 0.3304]], "relaxed_in": "r²SCAN", "starting_structure": "a measured one from the Crystallography Open Database"}, "ground_state": {"method": "r²SCAN", "program": "our DFT code", "energy_above_hull_meV_per_atom": 0, "magnetic_order": "none"}, "run_times": {"this_property": ["Our DFT code, r²SCAN single point with Bader charges (12 atoms, 675 k-points): 33 s on 4 vCPUs (AMD EPYC)."]}}